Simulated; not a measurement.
{"formula": "Sr2ZnGe2OS6", "space_group": "P-42_1m", "property": "refractive index and optical absorption", "method": {"name": "r²SCAN by independent particles, moved to HSE06's gap, without excitons, local fields, phonons or spin–orbit coupling", "program": "dft", "known_error": "In our tests on 54 crystals with direct gaps over 1.2 eV, it missed the refractive index measured below the gap by 3% on average, while Abbe numbers were about a quarter too high, and absorption near the edge was often only half the measured."}, "notes": ["The onsets share the error of HSE06's gap. In our tests on 150 semiconductors to which it gave 1 to 4 eV, HSE06 missed the measured gap by 0.3 eV on average, and was up to about 1 eV too narrow in ionic ones.", "The remaining notes are on the crystal's structure and ground state.", "The gap in r²SCAN is typically 20 to 30% too narrow, by our tests."], "structure": {"cell": {"a": 9.443, "c": 6.205}, "sites": [["Sr", "4e", 0.1584, 0.6584, 0.4998], ["Zn", "2a", 0, 0, 0], ["Ge", "4e", 0.3735, 0.8735, 0.0768], ["O", "2c", 0, 0.5, 0.8047], ["S", "4e", 0.3658, 0.8658, 0.7306], ["S", "8f", 0.0625, 0.1759, 0.7568]], "relaxed_in": "r²SCAN", "starting_structure": "a measured one from the Crystallography Open Database"}, "values": {"refractive_index_at_long_wavelengths": 2.13, "electronic_permittivity": 4.52, "refractive_index_at_589_nm": 2.2, "refractive_index_at_589_nm_by_polarisation": {"across c": 2.16, "along c": 2.28}, "birefringence_at_long_wavelengths": 0.106, "birefringence_at_589_nm": 0.119, "abbe_number": 22, "onset_of_direct_absorption_at_1_per_μm_eV": 3.73, "onset_above_band_gap_eV": 0.14, "onset_of_direct_absorption_at_10_per_μm_eV": 4.49, "direct_absorption_at_589_nm_per_μm": 0, "efficiency_of_an_ideal_solar_cell_0.5_μm_thick_by_direct_absorption_percent": 0.5}, "ground_state": {"method": "r²SCAN", "program": "dft", "energy_above_hull_meV_per_atom": 0, "magnetic_order": "none"}, "notes_on_the_results": {"notes": ["Every transition is moved up by 0.71 eV, which makes the least direct gap 3.64 eV, as in HSE06. The band gap in HSE06 is 3.59 eV, and without phonons nothing is absorbed between the two.", "The transition across r²SCAN's least direct gap, at Γ, is allowed: its Kane energy 2|p|²/m is 2.43 eV, as a mean over polarisations (3.7 across c and 0.00 along c). That is summed over the 2 transitions within about 0.03 eV of the lowest.", "Some polarisation reaches 1 per μm at 3.68 eV, and at 3.92 eV all of them do, a spread of 0.24 eV. By axis, it is first reached at 3.68 eV across c and 3.92 eV along c.", "Up to 11 eV, the mean ε₂, smoothed, has a peak of 8.4 at 7.4 eV."]}, "run_times": {"this_property": ["HSE06 single point with band energies (24 atoms, 16 k-points, bands at 2 k-points): 44 s on 16 vCPUs (AMD EPYC).", "r²SCAN single point with independent-particle optics, 2 runs (24 atoms, 45 k-points): 49 s (1 k-point for the optics, 67 empty bands) and 11 min (123 empty bands) on 4 vCPUs (AMD EPYC).", "Together these used 58 vCPU-minutes."]}}